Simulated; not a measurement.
{"formula": "FeGaO3", "space_group": "Pna2_1", "property": "surface energy and band edges", "of": {"face": "(0 1 0)", "termination": "O, with half a plane of O at 0.10 Å and Fe at 0.38 Å beneath it as cut"}, "method": {"name": "r²SCAN+U (U = 2.5 eV on Fe) on a slab, with HSE06 for the band edges that are marked so", "program": "dft", "known_error": "Magnets with a gap are untested, and on ten faces of other crystals ionisation energies were on average 0.8 eV too low in r²SCAN and 0.4 eV off in HSE06, and up to 1.7 and 1.1 too low. No slab in those tests had a U."}, "notes": ["The slab was started in the crystal's magnetic order, and no other was tried at the face.", "The band edges are the crystal's own, and leave out the face's states in the gap.", "The moments are sizes, for each element's outermost atoms, however deep those lie. Each is within a sphere whose radius is about 0.4 of its atom's shortest bond, so a change in that bond at the face changes the value by that alone.", "The cut isn't flat, but goes round some atoms.", "The cut breaks 12.5 Fe–O (2.08 to 2.33 Å) and 8.3 Ga–O (1.90 to 2.02 Å) bonds per nm², for the two new faces together.", "With a U, the d or f electrons at a face may have several states, and no other was sought.", "The slab is bare and stoichiometric. A learned potential (PET-OMat) chose its cut and starting positions, from which r²SCAN+U relaxed it, with its middle held. A reconstruction may have been missed.", "The remaining notes are on the crystal's structure and ground state.", "In our tests on oxides, the gap in r²SCAN with a U missed measured ones by 0.5 eV on average, and was about as often too wide as too narrow.", "r²SCAN+U can choose the wrong magnetic order, or give one to a crystal that really has none."], "caution": "Some of these results are doubtful; see the notes after them.", "values": {"surface_energy_J_per_m2": 1.43, "ionisation_energy_eV": 7.43, "electron_affinity_eV": 4.82, "ionisation_energy_hse06_eV": 8.15, "electron_affinity_hse06_eV": 4.51, "gap_at_face_eV": 1.97, "filled_surface_states_above_valence_top_eV": 0.64, "tensile_surface_stress_averaged_over_directions_N_per_m": 1.3, "outer_atoms_move_out_from_slab_middle_A": {"O": 0.06}, "moment_within_spheres_of_topmost_atoms_μB": {"Fe": 3.7}, "their_moment_within_spheres_in_the_crystal_μB": {"Fe": 3.85}}, "structure": {"cell": {"a": 5.088, "b": 8.731, "c": 9.418}, "sites": [["Fe", "4a", 0.1717, 0.0318, 0], ["Fe", "4a", 0.1859, 0.3476, 0.2134], ["Ga", "4a", 0.1733, 0.3472, 0.7957], ["Ga", "4a", 0.1835, 0.6612, 0.9887], ["O", "4a", 0.0124, 0.1693, 0.8563], ["O", "4a", 0.0143, 0.4885, 0.3647], ["O", "4a", 0.0184, 0.8219, 0.872], ["O", "4a", 0.1544, 0.3376, 0.5986], ["O", "4a", 0.159, 0.6685, 0.6239], ["O", "4a", 0.1591, 0.0004, 0.5948]], "relaxed_in": "r²SCAN+U (U = 2.5 eV on Fe)", "starting_structure": "a calculated one from the Materials Project", "slab": {"atoms": 120, "thickness_A": 26.2, "surface_cell": {"a": 5.09, "b": 9.42, "gamma": 90.0}}}, "ground_state": {"method": "r²SCAN+U", "program": "dft", "energy_above_hull_meV_per_atom": 10, "magnetic_order": "ferrimagnetic"}, "notes_on_the_results": {"notes": ["Those differ slightly, which adds to the error of any difference between the runs, and can by itself fail a check.", "The remaining notes are on the crystal's structure and ground state.", "Its opposed Fe moments are equal, as in an antiferromagnet, and it counts as ferrimagnetic only because no symmetry relates their sites."]}, "run_times": {"this_property": ["The learned potential PET-OMat, first guess at the structure, which DFT may not use (40 atoms): 10 s on 4 vCPUs (Intel Xeon).", "The learned potential PET-OMat, screening and relaxations of candidate slabs, 8 runs: from 8 s (at most 96 atoms) to 9.1 min (at most 200 atoms, 9 faces) on 16 vCPUs (AMD EPYC), summing to 22 min.", "r²SCAN+U single point, 2 runs (120 atoms, spin-polarised, cell with vacuum): 15 min (8 k-points) and 98 min (55 k-points) on 32 vCPUs.", "r²SCAN+U single point, 26 runs (spin-polarised): from 18 s (40 atoms, 36 k-points) to 24 min (240 atoms, 9 k-points, cell with vacuum) on 16 vCPUs, summing to 2.2 h.", "r²SCAN+U single point, 2 runs (240 atoms, 24 k-points, spin-polarised, cell with vacuum): 43 min to 1.7 h each on 32 vCPUs (Intel Xeon).", "r²SCAN+U relaxation in a fixed cell, 8 runs (spin-polarised, cell with vacuum): from 72 s (80 atoms, 8 k-points, 6 steps) to 11 min (160 atoms, 9 k-points, 7 steps) on 16 vCPUs (AMD EPYC), summing to 42 min.", "r²SCAN+U single point with band energies, 3 runs (spin-polarised, cell with vacuum): from 5.6 min (120 atoms, 12 k-points, bands at 18 k-points) to 11 min (160 atoms, 12 k-points, bands at 14 k-points) on 16 vCPUs (AMD EPYC), summing to 25 min.", "r²SCAN+U single point with band energies (40 atoms, 16 k-points, bands at 1 k-point, spin-polarised): 31 s on 4 vCPUs (AMD EPYC).", "r²SCAN+U single point with band energies (240 atoms, 9 k-points, bands at 14 k-points, spin-polarised, cell with vacuum): 22 min on 32 vCPUs (Intel Xeon).", "HSE06 single point with band energies (40 atoms, 16 k-points, bands at 1 k-point, spin-polarised): 3.1 min on 16 vCPUs (AMD EPYC).", "HSE06 single point, 3 runs (spin-polarised, cell with vacuum): from 5.3 min (80 atoms, 6 k-points) to 12 min (120 atoms, 4 k-points) on 16 vCPUs (AMD EPYC), summing to 29 min.", "HSE06 single point, out of memory (160 atoms, 4 k-points, spin-polarised, cell with vacuum): 97 s on 16 vCPUs (AMD EPYC).", "Together these used 218 vCPU-hours.", "These runs were for 7 cuts of its faces together."]}}